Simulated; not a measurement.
{"formula": "Y8CN3", "space_group": "R-3m", "property": "magnetic ground state among collinear orders", "method": {"name": "r²SCAN+rVV10", "program": "dft", "known_error": "On metals with no moment on V to Ni or in an f shell in our tests, it told rightly whether a magnet has a net moment or is an antiferromagnet in 4 of 7, gave moments to 7 of 18 that have no magnetic order, and made weak magnets' moments several times too large. Its competing phases and elements may have used one too. Put on one zero, their energies agreed within 0.13 meV per atom in nine of ten, but about one magnetic run in fifty ended in another state."}, "notes": ["The moments are spins alone, and a site's is that within a sphere whose radius is about 0.4 of its atom's shortest bond.", "A label such as Y1 counts that element's sites, in the structure's order."], "caution": "Some of these results are doubtful; see the notes after them.", "values": {"magnetic_order": "antiferromagnetic", "kind_of_order_is_decided_in_this_method": true, "net_moment_μB_per_formula_unit": 0.0, "site_moments_μB": {"Y1": [0.14, -0.14], "Y2": [0.12, -0.12], "C": [0.11, -0.11], "N": [0.04, -0.04]}, "list_of_orders": [{"order": "the ground state's order", "energy_meV_per_magnetic_atom": -6.3}, {"order": "no moments", "energy_meV_per_magnetic_atom": 0}]}, "structure": {"cell": {"a": 7.069, "c": 17.793}, "sites": [["Y", "6c", 0, 0, 0.2592], ["Y", "18h", 0.1652, 0.8348, 0.5914], ["C", "3a", 0, 0, 0], ["N", "9e", 0.5, 0, 0]], "relaxed_in": "r²SCAN+rVV10", "starting_structure": "a calculated one from the Alexandria database"}, "ground_state": {"method": "r²SCAN+rVV10", "program": "dft", "energy_above_hull_meV_per_atom": 52}, "notes_on_the_results": {"notes": ["By their coarse meshes of k-points, the list's energies can be several meV off.", "Spins are parallel out to 3.57 Å, and opposed in all of the Y2–Y2 pairs at 3.83 Å and in all of the Y1–Y2 pairs at 3.87 Å. The spins form (001) layers 2.7 to 3.3 Å apart, two up and two down. The pairs that N bridges at over 140° are Y–N–Y at 4.86 Å (180°), all parallel. Only some starts reach its moments, and DFT often gives such a metal moments that the real one lacks, so this one's may not be real.", "This is the lowest state found from nine collinear starts. The list's distances and energies, per Y, are from rougher runs with fewer k-points, on the structure relaxed from parallel spins. With the two compared states relaxed and with the full k-points, this state lies 7.5 meV per Y below the state without moments."]}}